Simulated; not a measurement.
{"formula": "Zr9Mo4Fe", "space_group": "P6_3/mmc", "property": "Raman spectrum", "method": {"name": "harmonic modes at Γ, from force constants by displacements in r²SCAN", "program": "The DFT code, with our own scripts for the modes and their symmetries", "known_error": "In our tests on 8 metals, half of 23 measured Raman lines were met within 2.1%, but three were 13 to 15% off."}, "notes": ["The lines' areas aren't calculated.", "Scattering by magnons is left out.", "The k-points can move a metal's low modes far: in our tests a denser mesh raised one by half in one metal, and made a large imaginary one real in another.", "The remaining notes are on the crystal's structure and ground state.", "r²SCAN puts the magnetic metals Cr, Fe and Co too low in energy beside many of their compounds, so one that has been made can seem unstable, most of all where that element is among its competing phases.", "r²SCAN can give a metal moments that are too large, or that the real one lacks, and can choose the wrong order."], "caution": "Some of these results are doubtful; see the notes after them.", "structure": {"cell": {"a": 8.832, "c": 8.353}, "sites": [["Zr", "6h", 0.541, 0.082, 0.25], ["Zr", "12k", 0.2007, 0.4014, 0.0585], ["Mo", "2a", 0, 0, 0], ["Mo", "6h", 0.8902, 0.7804, 0.25], ["Fe", "2c", "1/3", "2/3", 0.25]], "relaxed_in": "r²SCAN", "starting_structure": "a calculated one from the Materials Project"}, "values": {"lines_allowed_by_symmetry": 17, "strongest_line_cm-1": null, "strongest_line_percent_of_area": null, "strongest_line_efficiency_1e-9_per_cm_per_sr": null, "total_efficiency_1e-9_per_cm_per_sr": null, "lines": [{"frequency_cm-1": 73, "symmetry": "E1g", "kinetic_energy_and_motion": "Zr 99%"}, {"frequency_cm-1": 92, "symmetry": "E2g", "kinetic_energy_and_motion": "Zr 45%, Mo 41%"}, {"frequency_cm-1": 102, "symmetry": "E1g", "kinetic_energy_and_motion": "Zr 74%, Mo 26%"}, {"frequency_cm-1": 108, "symmetry": "E2g", "kinetic_energy_and_motion": "Zr 85%"}, {"frequency_cm-1": 111, "symmetry": "E2g", "kinetic_energy_and_motion": "Zr 86%"}, {"frequency_cm-1": 123, "symmetry": "E2g", "kinetic_energy_and_motion": "Mo 58%, Zr 41%"}, {"frequency_cm-1": 138, "symmetry": "A1g", "kinetic_energy_and_motion": "Zr 100%"}, {"frequency_cm-1": 139, "symmetry": "E1g", "kinetic_energy_and_motion": "Zr 82%, Mo 18%"}, {"frequency_cm-1": 154, "symmetry": "A1g", "kinetic_energy_and_motion": "Zr 99%"}, {"frequency_cm-1": 172, "symmetry": "E2g", "kinetic_energy_and_motion": "Zr 55%, Fe 39%"}, {"frequency_cm-1": 173, "symmetry": "E1g", "kinetic_energy_and_motion": "Mo 50%, Zr 50%"}, {"frequency_cm-1": 187, "symmetry": "E2g", "kinetic_energy_and_motion": "Zr 89%"}, {"frequency_cm-1": 193, "symmetry": "A1g", "kinetic_energy_and_motion": "Zr 99%"}, {"frequency_cm-1": 194, "symmetry": "E2g", "kinetic_energy_and_motion": "Mo 69%, Zr 31%"}, {"frequency_cm-1": 195, "symmetry": "E1g", "kinetic_energy_and_motion": "Zr 95%"}, {"frequency_cm-1": 204, "symmetry": "E2g", "kinetic_energy_and_motion": "Zr 68%, Fe 31%"}, {"frequency_cm-1": 215, "symmetry": "A1g", "kinetic_energy_and_motion": "Mo 98%"}], "optical_modes_by_where_symmetry_allows_them": {"Raman": "4A1g + 5E1g + 8E2g", "infrared": "5A2u + 8E1u", "neither Raman nor infrared": "A1u + 3A2g + 5B1g + 3B1u + B2g + 5B2u + 6E2u"}}, "ground_state": {"method": "r²SCAN", "program": "dft", "energy_above_hull_meV_per_atom": 38, "magnetic_order": "ferromagnetic", "kind_of_order_is_decided_in_this_method": false}, "notes_on_the_results": {"notes": ["In r²SCAN the crystal has no gap, so any laser would be in resonance.", "A separate calculation of its harmonic spectrum, by frozen waves, found no imaginary mode at its own wavevectors.", "The remaining notes are on the crystal's structure and ground state.", "The magnetic order is undecided, since the lowest states are too close to rank with confidence."]}, "run_times": {"this_property": ["r²SCAN finite-difference Γ-point phonons with their ground state (28 atoms, 6×6×6 k-mesh, spin-polarised): 70 min on 16 vCPUs (AMD EPYC)."]}}